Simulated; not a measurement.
{"formula": "YSb3S6", "space_group": "P2_1/m", "property": "phonon spectrum", "method": {"name": "harmonic phonons by finite displacements in r²SCAN+rVV10", "program": "The DFT code for the forces and phonopy 4.13 for the interpolation, with our own scripts for the force constants and sums", "known_error": "In our tests of r²SCAN on insulators without moments, the highest optical frequency at Γ, without any longitudinal shift, was typically 1.3% from the measured one (91 crystals) and the entropy at 298 K 1.2% (62), with nine in ten within about 6 and 4%, but one soft polar mode was 30% too low."}, "notes": ["The force constants are from frozen waves at 8 distinct wavevectors, on a superlattice that is at least 7 Å across.", "The LO–TO splitting is from Born charges and ε∞ found by perturbation theory with r²SCAN.", "The optical frequencies at Γ are without the shift of the longitudinal modes.", "The sums over the modes are given whether or not the crystal survives to each temperature, and leave out anharmonicity and thermal expansion.", "An instability between the calculated wavevectors could be missed, as could a weak one to a uniform strain.", "The Debye temperature is that of a Debye spectrum with the same mean frequency, and can lie far from the usual one, which rests on the sound waves.", "The dispersion's lines are in the reciprocal axes of the conventional cell, and run from Γ up to the wave that doubles the primitive cell. A point with * is interpolated, which is least sure for the lowest branches, and can make a real mode imaginary. At ζ = 0 the longitudinal modes have their shift for that direction. On a superlattice under 10 Å across, a low mode with * can be off by half or more, as one was in our test of HfVGe. Here the interpolation may well make the lowest modes too soft.", "A negative frequency is an imaginary one.", "Wavevectors q are in the reciprocal axes of the conventional cell.", "The values leave out spin–orbit coupling.", "The remaining notes are on the crystal's structure and ground state.", "Without spin–orbit coupling, a narrow gap in r²SCAN+rVV10 of a compound of Sb, Te, Hg or Tl can be too wide as well as too narrow."], "caution": "Some of these results are doubtful; see the notes after them.", "structure": {"cell": {"a": 11.206, "b": 3.812, "c": 11.558, "beta": 98.69}, "sites": [["Y", "2e", 0.1843, 0.25, 0.0234], ["Sb", "2e", 0.3364, 0.25, 0.4092], ["Sb", "2e", 0.5785, 0.25, 0.1653], ["Sb", "2e", 0.9799, 0.25, 0.7054], ["S", "2e", 0.1178, 0.25, 0.4405], ["S", "2e", 0.2724, 0.25, 0.7925], ["S", "2e", 0.6259, 0.25, 0.4471], ["S", "2e", 0.6236, 0.25, 0.9643], ["S", "2e", 0.793, 0.25, 0.7915], ["S", "2e", 0.9573, 0.25, 0.1101]], "relaxed_in": "r²SCAN+rVV10", "starting_structure": "a calculated one from the Alexandria database"}, "values": {"has_imaginary_modes": false, "highest_frequency_cm-1": 364, "optical_frequencies_at_gamma_cm-1": [31, 34, 45, 49, 51, 53, 59, 63, 63, 73, 73, 79, 82, 94, 103, 105, 117, 120, 122, 134, 143, 146, 153, 154, 164, 177, 179, 180, 188, 198, 201, 201, 207, 216, 218, 221, 229, 235, 235, 241, 248, 251, 254, 255, 256, 258, 265, 291, 303, 312, 313, 315, 328, 333, 334, 359, 360], "highest_longitudinal_frequency_at_gamma_cm-1": 361, "frequencies_at_zone_boundary_cm-1": {"q = (0, 1/2, 1/2)": [23, 23, 65, 65, 68, 68, 76, 76, 85, 85, 100, 100, 102, 102, 105, 105, 118, 118, 122, 122, 127, 127, 136, 136, 156, 156, 177, 177, 180, 180, 184, 184, 196, 196, 204, 204, 228, 228, 235, 235, 238, 238, 248, 248, 261, 261, 263, 263, 269, 269, 272, 272, 281, 281, 304, 304, 325, 325, 354, 354], "q = (0, 1/2, 0)": [24, 24, 66, 66, 67, 67, 75, 75, 83, 83, 100, 100, 104, 104, 107, 107, 114, 114, 122, 122, 131, 131, 135, 135, 156, 156, 176, 176, 180, 180, 184, 184, 196, 196, 202, 202, 228, 228, 235, 235, 237, 237, 248, 248, 260, 260, 263, 263, 270, 270, 272, 272, 281, 281, 304, 304, 325, 325, 354, 354], "q = (0, 0, 1/2)": [24, 24, 29, 34, 36, 37, 47, 48, 54, 54, 56, 59, 64, 80, 81, 88, 98, 105, 112, 118, 122, 128, 139, 145, 151, 151, 154, 163, 173, 179, 179, 188, 201, 202, 202, 208, 216, 222, 228, 235, 236, 238, 241, 247, 252, 253, 253, 258, 266, 275, 288, 308, 310, 313, 317, 325, 338, 341, 359, 361], "q = (1/2, 1/2, 0)": [24, 24, 65, 65, 67, 67, 76, 76, 84, 84, 99, 99, 102, 102, 108, 108, 117, 117, 123, 123, 128, 128, 132, 132, 156, 156, 177, 177, 182, 182, 183, 183, 196, 196, 200, 200, 229, 229, 236, 236, 242, 242, 243, 243, 263, 263, 263, 263, 270, 270, 274, 274, 280, 280, 304, 304, 325, 325, 354, 354], "q = (1/2, 0, 0)": [25, 26, 27, 29, 39, 44, 47, 49, 51, 57, 59, 59, 67, 82, 85, 93, 98, 102, 105, 107, 118, 131, 134, 146, 150, 152, 159, 163, 169, 176, 184, 190, 192, 200, 211, 212, 220, 221, 223, 229, 234, 242, 243, 248, 251, 253, 256, 256, 265, 288, 298, 299, 309, 311, 320, 332, 334, 337, 358, 362], "q = (1/2, 1/2, 1/2)": [25, 25, 65, 65, 67, 67, 76, 76, 89, 89, 95, 95, 104, 104, 107, 107, 116, 116, 122, 122, 128, 128, 133, 133, 155, 155, 178, 178, 181, 181, 184, 184, 197, 197, 201, 201, 226, 226, 237, 237, 244, 244, 245, 245, 262, 262, 262, 262, 270, 270, 273, 273, 280, 280, 304, 304, 325, 325, 354, 354], "q = (1/2, 0, 1/2)": [25, 30, 31, 31, 36, 40, 43, 51, 52, 52, 57, 59, 75, 81, 82, 90, 94, 101, 102, 109, 112, 123, 139, 149, 150, 155, 159, 162, 163, 172, 176, 190, 199, 200, 212, 213, 221, 222, 224, 228, 234, 241, 241, 247, 252, 253, 254, 258, 264, 266, 299, 300, 310, 319, 320, 324, 332, 340, 359, 364]}, "dispersion_cm-1": {"(ζ, 0, 0)": {"ζ = 0": [0, 0, 0, 31, 34, 45, 49, 51, 53, 59, 63, 63, 73, 79, 81, 82, 94, 105, 116, 119, 120, 128, 134, 146, 150, 153, 154, 164, 177, 179, 180, 188, 198, 201, 207, 208, 216, 221, 229, 235, 235, 236, 241, 248, 251, 254, 255, 256, 265, 289, 293, 303, 312, 315, 315, 331, 333, 340, 359, 361], "ζ = 1/4*": [13, 19, 26, 31, 35, 37, 48, 52, 54, 58, 59, 62, 72, 81, 82, 88, 95, 103, 110, 114, 122, 128, 135, 147, 150, 152, 157, 163, 172, 177, 183, 189, 194, 201, 209, 212, 215, 222, 228, 229, 234, 241, 241, 248, 251, 254, 255, 256, 265, 288, 295, 302, 310, 312, 318, 331, 333, 338, 358, 361], "ζ = 1/2": [25, 26, 27, 29, 39, 44, 47, 49, 51, 57, 59, 59, 67, 82, 85, 93, 98, 102, 105, 107, 118, 131, 134, 146, 150, 152, 159, 163, 169, 176, 184, 190, 192, 200, 211, 212, 220, 221, 223, 229, 234, 242, 243, 248, 251, 253, 256, 256, 265, 288, 298, 299, 309, 311, 320, 332, 334, 337, 358, 362]}, "(0, ζ, 0)": {"ζ = 0": [0, 0, 0, 31, 41, 45, 51, 52, 53, 59, 63, 63, 73, 73, 79, 94, 94, 103, 105, 117, 120, 122, 134, 143, 146, 153, 158, 164, 177, 180, 187, 198, 201, 201, 204, 216, 216, 218, 229, 232, 235, 235, 248, 249, 254, 255, 256, 258, 265, 291, 303, 305, 312, 313, 315, 328, 333, 334, 359, 360], "ζ = 1/4*": [-10, 39, 43, 44, 58, 59, 67, 72, 77, 86, 95, 97, 97, 99, 100, 102, 109, 113, 115, 118, 119, 132, 136, 140, 144, 156, 162, 163, 180, 186, 188, 193, 200, 210, 212, 217, 222, 222, 228, 231, 232, 241, 250, 251, 255, 256, 260, 264, 272, 275, 283, 284, 297, 297, 308, 308, 325, 327, 355, 355], "ζ = 1/2": [24, 24, 66, 66, 67, 67, 75, 75, 83, 83, 100, 100, 104, 104, 107, 107, 114, 114, 122, 122, 131, 131, 135, 135, 156, 156, 176, 176, 180, 180, 184, 184, 196, 196, 202, 202, 228, 228, 235, 235, 237, 237, 248, 248, 260, 260, 263, 263, 270, 270, 272, 272, 281, 281, 304, 304, 325, 325, 354, 354]}, "(0, 0, ζ)": {"ζ = 0": [0, 0, 0, 31, 34, 45, 49, 51, 53, 59, 63, 63, 73, 79, 82, 82, 94, 105, 117, 120, 120, 129, 134, 144, 146, 153, 154, 164, 178, 179, 180, 188, 198, 201, 202, 207, 216, 221, 229, 235, 235, 241, 243, 248, 251, 254, 255, 256, 265, 275, 291, 303, 312, 315, 316, 333, 333, 342, 359, 361], "ζ = 1/4*": [13, 15, 22, 30, 34, 42, 49, 52, 53, 57, 58, 63, 65, 80, 81, 88, 95, 105, 114, 118, 122, 128, 137, 145, 148, 152, 154, 163, 176, 179, 179, 188, 200, 201, 202, 208, 216, 221, 229, 235, 235, 241, 241, 247, 251, 253, 254, 258, 265, 275, 289, 305, 312, 313, 317, 328, 337, 342, 359, 361], "ζ = 1/2": [24, 24, 29, 34, 36, 37, 47, 48, 54, 54, 56, 59, 64, 80, 81, 88, 98, 105, 112, 118, 122, 128, 139, 145, 151, 151, 154, 163, 173, 179, 179, 188, 201, 202, 202, 208, 216, 222, 228, 235, 236, 238, 241, 247, 252, 253, 253, 258, 266, 275, 288, 308, 310, 313, 317, 325, 338, 341, 359, 361]}}, "density_of_states": {"bin_width_cm-1": 20, "percent_of_modes": [1, 4, 5, 7, 7, 9, 6, 5, 4, 7, 6, 8, 8, 8, 4, 5, 4, 3, 0]}, "mean_frequency_cm-1": 181, "mean_frequency_by_element_cm-1": {"Y": 145, "Sb": 108, "S": 224}, "debye_temperature_of_the_mean_frequency_K": 348, "widest_gap_cm-1": 8, "branch_groups": [{"branches": 58, "range_cm-1": [0, 346], "kinetic_energy_percent": {"S": 59, "Sb": 31, "Y": 10}}, {"branches": 2, "range_cm-1": [354, 364], "kinetic_energy_percent": {"S": 90, "Sb": 10}}], "zero_point_energy_meV_per_atom": 33.7, "vibrational_free_energy_meV_per_atom": {"50 K": 33, "100 K": 29, "200 K": 9, "298 K": -21, "600 K": -155, "1000 K": -392}, "vibrational_entropy_J_per_K_mol_atoms": {"50 K": 4.6, "100 K": 12.1, "200 K": 24.8, "298 K": 33.6, "600 K": 50.4, "1000 K": 63.0}, "isochoric_heat_capacity_J_per_K_mol_atoms": {"50 K": 7.2, "100 K": 14.8, "200 K": 21.2, "298 K": 23.1, "600 K": 24.5, "1000 K": 24.8}, "isochoric_specific_heat_at_298_K_J_per_g_K": 0.357, "mean_on_site_force_constant_N_per_m": {"Y": 125, "Sb": 126, "S": 106}, "rms_displacement_along_one_axis_at_298_K_Å": null, "rms_displacement_along_one_axis_at_0_K_Å": null, "rms_displacement_by_axis_at_298_K_Å": null}, "ground_state": {"method": "r²SCAN+rVV10", "program": "dft", "energy_above_hull_meV_per_atom": 4, "magnetic_order": "none"}, "notes_on_the_results": {"notes": ["No mode is imaginary at the wavevectors that were calculated. Between them the interpolation dips to 21i cm⁻¹ in a few modes, which is probably its own error. Calculated directly at q = (0, 1/6, 0), where it gave 20i, the lowest mode is 30 cm⁻¹.", "The zone's boundary is listed only where a wave doubles the cell. The softest mode there has 95% of its kinetic energy on Sb. Sb moves furthest.", "The displacements are unsettled and may be far off, and the sums at 50 to 200 K are less sure than the rest, since they rest on the longest waves, which the interpolation makes too soft."]}, "run_times": {"this_property": ["r²SCAN+rVV10 single point, 177 runs: from 10 s (20 atoms, 72 k-points) to 2.4 min (120 atoms, 12 k-points) on 16 vCPUs, summing to 1.7 h.", "r²SCAN DFPT permittivity and Born charges with their ground state (20 atoms, 48 k-points, further k-points of its own for the field's response): 88 s on 16 vCPUs (AMD EPYC).", "phonopy, phonon spectrum and thermal properties from given force constants (20 atoms): 4 s on 4 vCPUs (AMD EPYC).", "phonopy, phonon density of states from given force constants (20 atoms): 2 s on 4 vCPUs (AMD EPYC).", "phonopy, phonon dispersion from given force constants (20 atoms): 2 s on 4 vCPUs (AMD EPYC).", "Together these used 28 vCPU-hours."]}}